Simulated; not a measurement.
{"formula": "SrCrAsO6", "space_group": "P312", "property": "electric field gradients and quadrupole couplings", "method": {"name": "r²SCAN+U (U = 1 eV on Cr)", "program": "dft", "known_error": "In our tests on 74 crystals, none a known magnet or with a U, 83 quadrupole couplings lay typically 10% from the measured ones, but small ones can be far off, and in four salts with nearly degenerate d orbitals Fe's Mössbauer splittings were mostly 1.6 to 3 times too large."}, "notes": ["The gradients are for atoms at rest. Vzz is the tensor's principal value of largest size. A coupling is the size of eQVzz/h, for the isotope's tabulated quadrupole moment Q (Stone, IAEA, INDC(NDS)-0833, 2021).", "The gradients are those of the magnetic state, whose order, uneven filling of the orbitals or slight distortion can give a site a gradient or an asymmetry that the structure's symmetry forbids. Where it makes a site's atoms differ, the largest is given. An NQR line leaves out the hyperfine field of that order, which would split it.", "The remaining notes are on the crystal's structure and ground state.", "r²SCAN+U can choose the wrong magnetic order, or give one to a crystal that really has none."], "caution": "The crystal's structure or ground state is in some doubt; see the notes after the results.", "structure": {"cell": {"a": 4.93, "c": 5.366}, "sites": [["Sr", "1a", 0, 0, 0], ["Cr", "1d", "1/3", "2/3", 0.5], ["As", "1f", "2/3", "1/3", 0.5], ["O", "6l", 0.3971, 0.0044, 0.6956]], "relaxed_in": "r²SCAN+U (U = 1 eV on Cr)", "starting_structure": "a calculated one from the Alexandria database"}, "values": {"sites": {"Sr": {"Vzz_1e21_V_per_m2": -3.87, "asymmetry": 0.0, "isotope": "87Sr", "quadrupole_coupling_size_MHz": 28.5, "highest_NQR_line_MHz": 4.75}, "Cr": {"Vzz_1e21_V_per_m2": -10.3, "asymmetry": 0.0, "isotope": "53Cr", "quadrupole_coupling_size_MHz": 37.2, "highest_NQR_line_MHz": 18.6}, "As": {"Vzz_1e21_V_per_m2": 0.06, "asymmetry": 0.0, "Vzz_axis": "along c", "isotope": "75As", "quadrupole_coupling_size_MHz": 0.454, "highest_NQR_line_MHz": 0.227}, "O": {"Vzz_1e21_V_per_m2": 6.72, "asymmetry": 0.71, "isotope": "17O", "quadrupole_coupling_size_MHz": 4.16, "highest_NQR_line_MHz": 1.15}}}, "ground_state": {"method": "r²SCAN+U", "program": "dft", "energy_above_hull_meV_per_atom": 113, "magnetic_order": "ferromagnetic", "kind_of_order_is_decided_in_this_method": false}, "notes_on_the_results": {"notes": ["By Löwdin's projections, As's p orbital along the axis of Vzz holds 0.65 electrons, and the two across it 0.66 each on average. These counts move charge from anions to cations, so they compare only between sites with like neighbours, and to about 0.03 electron. In our tests an imbalance of under 0.2 electron followed the gradient poorly.", "The remaining notes are on the crystal's structure and ground state.", "The magnetic order is undecided, since the lowest states are too close to rank with confidence.", "The gap depends on the order: in r²SCAN+U and on the same k-points, another state, with opposed spins and no net moment, has a gap that is 0.22 eV wider.", "The electrons with a U may settle in several states, and this is the lowest that a search found in this cell.", "In our tests on oxides of tetravalent or pentavalent Cr, so narrow a gap in r²SCAN with a U was typically a quarter of HSE06's. So it may be several times too narrow, though the only one that we could set against measurement was too wide."]}, "run_times": {"this_property": ["r²SCAN+U single point with electric field gradients (9 atoms, 8×8×8 k-mesh, spin-polarised): 56 s on 4 vCPUs (AMD EPYC).", "r²SCAN+U single point (9 atoms, 8×8×8 k-mesh, spin-polarised): 73 s on 4 vCPUs (AMD EPYC).", "Together these used 8.6 vCPU-minutes."]}}